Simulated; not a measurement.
{"formula": "Rb2Ga2Sb2O7", "space_group": "P-3m1", "property": "effective masses", "method": {"name": "r²SCAN without spin–orbit coupling or phonons, as the bare bands' conductivity masses, averaged over each edge's carriers at 300 K", "program": "The DFT code and BoltzTraP2 26.3.1", "known_error": "We have no test on bands as narrow as its holes', whose masses depend strongly on the functional, and whose real carriers often hop as small polarons, while in our tests the electrons' masses of 12 semiconductors were 8% off HSE06's."}, "notes": ["A carrier's mass is the harmonic mean over directions.", "The distance to the next band is the least at one k-point, among the states within 0.1 eV of the edge.", "Coordinates of k are in the reciprocal axes of the conventional cell.", "The remaining notes are on the crystal's structure and ground state.", "The gap in r²SCAN is typically 20 to 30% too narrow, by our tests."], "structure": {"cell": {"a": 5.776, "c": 8.576}, "sites": [["Rb", "2d", "1/3", "2/3", 0.4073], ["Ga", "2c", 0, 0, 0.2081], ["Sb", "2d", "1/3", "2/3", 0.8403], ["O", "1a", 0, 0, 0], ["O", "6i", 0.1718, 0.8282, 0.7121]], "relaxed_in": "r²SCAN", "starting_structure": "a calculated one, made by putting other elements into a structure from the Materials Project or the Crystallography Open Database and relaxing it with the learned potential PET-OMat"}, "values": {"electron_mass_mₑ": 0.86, "electron_masses_by_direction_mₑ": {"in the ab plane": 0.72, "along c": 1.4}, "electron_density_of_states_mass_mₑ": 1.4, "effective_density_of_conduction_states_at_300_K_per_cm3": 4e+19, "conduction_bottom_at": "K", "distance_to_the_next_conduction_band_eV": 1.06, "hole_mass_mₑ": 4.9, "hole_masses_by_direction_mₑ": {"in the ab plane": 11, "along c": 2.3}, "hole_density_of_states_mass_mₑ": 8.4, "effective_density_of_valence_states_at_300_K_per_cm3": 6.1e+20, "valence_top_at": "near k = (0.06, 0.06, 0)", "distance_to_the_next_valence_band_eV": 0.03}, "ground_state": {"method": "r²SCAN", "program": "dft", "energy_above_hull_meV_per_atom": 0, "magnetic_order": "none"}, "run_times": {"this_property": ["r²SCAN single point with band energies, 2 runs (13 atoms, 48 k-points): 7 s (bands at 1 k-point) and 14 s (bands at 31 k-points) on 4 vCPUs (Intel Xeon).", "r²SCAN single point with band energies, 4 runs (13 atoms, 48 k-points): from 7 s (bands at 78 k-points) to 24 s (bands at 320 k-points) on 16 vCPUs, summing to 48 s.", "BoltzTraP2, band interpolation and Boltzmann transport (13 atoms, 6 bands, 260 irreducible k-points): 7 s on 4 vCPUs (AMD EPYC).", "Together these used 15 vCPU-minutes."]}}